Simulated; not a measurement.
{"formula": "Ag2ZnSiS4", "space_group": "Pmn2_1", "property": "point defect", "of": {"defect": "Al on Zn's site"}, "method": {"name": "DD-RSH-CAM supercell at one k-point, with the atoms held where r²SCAN left them after a search in PBEsol, and corrected for its size", "program": "VASP 6.6.1, with our DFT code for the band gap and the permittivities, and pydefect 0.10.1 for the correction", "known_error": "Seventeen donors' levels were 0.19 eV from measured ones on average, but the six deeper than 0.1 eV were 0.4 off and the worst 1.7."}, "notes": ["Charges from +1 to −1 were calculated, in a supercell of 48 atoms whose images lie 9.5 Å apart. There, at one mean-value k-point, away from Γ, VASP relaxed twelve defect structures with PBEsol, and then, with r²SCAN, the best at each charge that the defect held. A relaxation stops, often at its first step in the second functional, once it is predicted to gain under 4 meV more in the first or 8 meV in the second, and that gain is counted. One that runs out of steps may have up to 50 meV left. The size correction (after Kumagai and Oba) uses a static permittivity of 7.9 to 8.8 by axis.", "Only the nearest neighbours are listed, so longer bonds may be left out.", "The remaining notes are on the crystal's structure and ground state.", "r²SCAN puts Cu's and Ag's filled d levels too high, so such a compound's gap is typically 0.6 to 1.1 eV too narrow, and can close."], "structure": {"cell": {"a": 7.321, "b": 7.045, "c": 6.444}, "sites": [["Ag", "4b", 0.2395, 0.1662, 0], ["Zn", "2a", 0, 0.3614, 0.4809], ["Si", "2a", 0, 0.6637, 0.9849], ["S", "2a", 0, 0.3909, 0.8452], ["S", "2a", 0, 0.6522, 0.3152], ["S", "4b", 0.2387, 0.8196, 0.8904]], "relaxed_in": "r²SCAN", "starting_structure": "a calculated one from the Open Quantum Materials Database"}, "values": {"host_band_gap_eV": 3.06, "stable_charges": [1, -1], "further_charges_may_be_stable": true, "transition_levels": [{"charges": "+1/-1", "above_valence_band_eV": 2.93, "below_conduction_band_eV": 0.13}]}, "ground_state": {"method": "r²SCAN", "program": "our DFT code", "energy_above_hull_meV_per_atom": 14, "magnetic_order": "none"}, "notes_on_the_results": {"notes": ["VASP then ran DD-RSH-CAM on three of the defect's structures and on the perfect cell, with the atoms held. Those are the states that were stable in r²SCAN or might become so, and the hybrid hasn't tested any other charge. The valence-band top is the perfect cell's highest level, moved by r²SCAN's step from its k-point to the true top, and the gap of 3.1 eV is DD-RSH-CAM's by our DFT code. DD-RSH-CAM's share of exact exchange falls from 100% at short range to 17% at long range, which is the inverse of the crystal's electronic permittivity, and is half way between at 0.4 Å.", "As the Fermi level rises through the gap, the defect's charge goes from +1 to −1. (+1/−1) lies 2.93 eV above the valence-band top and 0.13 eV below the conduction-band bottom. It takes more than one electron at once, but there the charge 0 lies 0.08 eV higher by a hydrogen-like estimate, so near that a negative U isn't shown.", "Counting from the valence-band top, the study from r²SCAN's energies, in HSE06's gap of 2.5 eV, has (+1/−1) at 2.44 eV. That puts (+1/−1) 0.10 eV below HSE06's conduction-band bottom.", "At a charge of +1, it has 4 S at 2.25 to 2.30 Å, where Zn had 4 S at 2.31 to 2.37 Å. At a charge of −1, it has 3 S at 2.30 to 2.40 Å and 2 Ag at 2.56 Å, where Zn had 4 S at 2.31 to 2.37 Å (of which 1 S is now 3.54 Å away), and lies 1.3 Å off the site.", "The remaining notes are on the crystal's structure and ground state.", "The crystal lies 14 meV per atom above another structure of this formula, one from the Materials Project in space group Pc."]}, "run_times": {"this_property": ["Our DFT code, r²SCAN DFPT permittivity and Born charges with their ground state (16 atoms, 48 k-points, 150-point k-mesh for the density and further k-points of its own for the field's response): 85 s on 16 vCPUs (AMD EPYC).", "Our DFT code, RPA@r²SCAN dielectric matrix at one q-point with its ground state (16 atoms, 2 k-points, 1,386 empty bands, 150 eV screening cutoff): 43 s on 16 vCPUs (AMD EPYC).", "Our DFT code, DD-RSH-CAM single point (16 atoms, 36 k-points): 2.0 min on 16 vCPUs (Intel Xeon).", "Our DFT code, r²SCAN single point (16 atoms, 36 k-points): 12 s on 4 vCPUs (AMD EPYC).", "Our DFT code, HSE06 single point (16 atoms, 36 k-points): 84 s on 16 vCPUs (AMD EPYC).", "Our DFT code, r²SCAN single point with band energies (16 atoms, 54 k-points, bands at 4 k-points): 16 s on 4 vCPUs (AMD EPYC).", "Our DFT code, r²SCAN DFPT Γ-point phonons, permittivity and Born charges with their ground state (16 atoms, 48 k-points, 150-point k-mesh for the density and further k-points of its own for the field's response): 2.2 min on 16 vCPUs (AMD EPYC).", "pydefect, finite-size charge corrections, 16 runs: 1 to 3 s each on 4 vCPUs (AMD EPYC), summing to 34 s.", "Its runs, timed or not, include those on the perfect crystal, and the semilocal search for the defect's structures."]}}